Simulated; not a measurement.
{"series": "Pairs of H in oxygen vacancies in amorphous InGaZnO₄ of low density (5.53 g/cm³)", "what_changes": "the site, named by the metals about the O that was taken out", "about": "These values are gathered from the members' own records, and the series may have further members that aren't given here. A pair of members is compared in the methods that have both. The methods disagree on it if two put it in opposite orders, each by more than any stated margin, and it's otherwise too close to tell if one is within that margin. Signs are counted likewise. A percentage is null where the mean size is within the margin. Agreement between methods doesn't show that they're right.", "quantities": [{"quantity": "the level (+2/0) from the conduction edge, in eV", "methods_and_checks": ["Plane-wave PAW DFT, in periodic amorphous cells of about 72 metal atoms that a learned potential quenched and r²SCAN relaxed. r²SCAN found the structures, and the hybrids are single points there. DD-PBE0 has 1/ε∞ of exact exchange, and HISS is a double range-separated hybrid. \"HSE06, relaxed\" is no single point, but has each structure converged again in HSE06. At each charge DFT relaxed starting structures about the site, and for a full shell that stayed there a learned potential proposed more. The lowest form at the site was taken, which needn't be the lowest in the cell. Where hops were searched, it then settled, step by step, into any lower minimum that it reaches with its electrons kept, either over less than 0.2 eV or, if that minimum is no hop away, by a way no higher than its lowest hop. Values are for the settled form unless they say otherwise. At charge 0 only forms with both H on metals were searched, and others may lie lower. At +2, which was searched less widely, the pair is H₂, or one H on metal with a hydroxyl near it. A formation energy has the Fermi level at the conduction edge, counts O from ½O₂ and H from ½H₂ at rest, and has Kumagai and Oba's correction for a charge's images. A level (q/q′) is the Fermi level at which those charges tie. Levels are counted from the same method's conduction edge in the perfect cell, with its atoms at rest, so a negative one is in the gap and a positive one in the band. A site that has no such form, as one that traps nothing, has no value. From each method's conduction edge, 29 levels lay on average 0.57 eV higher in r²SCAN than in the RPA with G₀W₀'s edge, and 0.40 higher in HSE06 (19 and 14% of G₀W₀'s gap). DD-PBE0's and HISS's differed from the RPA's by 2 and 5% of it (root mean squares), though their gaps are 17% wider. In a larger sample r²SCAN's offset from the RPA was about 60% greater in Ga₂O₃ than in In-rich films, and HSE06's 35% (from seven and eight levels), so both probably understate a fall in levels with Ga. Shallow forms may ionise in a larger cell, and are commonest in films with little Ga. We found no measured thermodynamic level or formation energy of this defect in an amorphous film, so those and their trends with composition are unchecked. HSE06's gap of amorphous InGaZnO₄ is 21% under measured ones, and DD-PBE0's and HISS's are 8 to 9% over."], "members": [{"member": "cell 1, site 111 (InGa2)", "r²SCAN": 0.56, "HSE06": 0.39, "DD-PBE0": -0.08, "HISS": 0.02, "HSE06, relaxed": 0.36}, {"member": "cell 2, site 166 (In3Ga)", "r²SCAN": 0.73, "HSE06": 0.59, "DD-PBE0": 0.13, "HISS": 0.24, "HSE06, relaxed": 0.56}, {"member": "cell 3, site 116 (GaZn2)", "r²SCAN": 0.37, "HSE06": 0.23, "DD-PBE0": -0.19, "HISS": 0.0, "HSE06, relaxed": 0.22}, {"member": "cell 4, site 130 (In2GaZn)", "r²SCAN": 0.62, "HSE06": 0.44, "DD-PBE0": -0.02, "HISS": 0.12, "HSE06, relaxed": 0.38}, {"member": "cell 5, site 152 (In2Zn2)", "r²SCAN": 0.51, "HSE06": 0.26, "DD-PBE0": -0.21, "HISS": -0.15, "HSE06, relaxed": 0.23}, {"member": "cell 6, site 156 (In4)", "note": "Its defect led to a lower form of the cell.", "r²SCAN": 0.6, "HSE06": 0.43, "DD-PBE0": -0.01, "HISS": 0.13}, {"member": "cell 7, site 136 (InGaZn)", "r²SCAN": 0.22, "HSE06": 0.08, "DD-PBE0": -0.35, "HISS": -0.19, "HSE06, relaxed": 0.03}, {"member": "cell 8, site 85 (In2Zn)", "r²SCAN": 0.42, "HSE06": 0.22, "DD-PBE0": -0.25, "HISS": -0.18, "HSE06, relaxed": 0.18}], "agreement": {"margin": 0.05, "all methods": {"on_each_member's_sign": {"agree": 1, "disagree": 5, "too_close_to_tell": 2}, "on_each_pair's_order": {"agree": 18, "disagree": 1, "too_close_to_tell": 9}}, "HSE06 against r²SCAN": {"on_each_member's_sign": {"agree": 8, "disagree": 0}, "on_each_pair's_order": {"agree": 21, "disagree": 0, "too_close_to_tell": 7}, "mean_difference": -0.174, "mean_absolute_difference_as_percent_of_the_mean_size": 34.5, "mean_absolute_difference_in_changes_between_members_as_percent_of_their_mean_size": 22.0}, "DD-PBE0 against r²SCAN": {"on_each_member's_sign": {"agree": 1, "disagree": 5, "too_close_to_tell": 2}, "on_each_pair's_order": {"agree": 22, "disagree": 0, "too_close_to_tell": 6}, "mean_difference": -0.626, "mean_absolute_difference_as_percent_of_the_mean_size": 124.3, "mean_absolute_difference_in_changes_between_members_as_percent_of_their_mean_size": 32.7}, "HISS against r²SCAN": {"on_each_member's_sign": {"agree": 3, "disagree": 3, "too_close_to_tell": 2}, "on_each_pair's_order": {"agree": 19, "disagree": 1, "too_close_to_tell": 8}, "mean_difference": -0.505, "mean_absolute_difference_as_percent_of_the_mean_size": 100.2, "mean_absolute_difference_in_changes_between_members_as_percent_of_their_mean_size": 59.1}, "HSE06, relaxed against r²SCAN": {"on_each_member's_sign": {"agree": 6, "disagree": 0, "too_close_to_tell": 1}, "on_each_pair's_order": {"agree": 16, "disagree": 0, "too_close_to_tell": 5}, "mean_difference": -0.21, "mean_absolute_difference_as_percent_of_the_mean_size": 42.9, "mean_absolute_difference_in_changes_between_members_as_percent_of_their_mean_size": 26.7}}}, {"quantity": "the level (+2/0) from the conduction edge once each charge has made the most downhill of its lowest few hops, if any, in eV", "methods_and_checks": ["Plane-wave PAW DFT, in periodic amorphous cells of about 72 metal atoms that a learned potential quenched and r²SCAN relaxed. r²SCAN found the structures, and the hybrids are single points there. DD-PBE0 has 1/ε∞ of exact exchange, and HISS is a double range-separated hybrid. \"HSE06, relaxed\" is no single point, but has each structure converged again in HSE06. At each charge DFT relaxed starting structures about the site, and for a full shell that stayed there a learned potential proposed more. The lowest form at the site was taken, which needn't be the lowest in the cell. Where hops were searched, it then settled, step by step, into any lower minimum that it reaches with its electrons kept, either over less than 0.2 eV or, if that minimum is no hop away, by a way no higher than its lowest hop. Values are for the settled form unless they say otherwise. At charge 0 only forms with both H on metals were searched, and others may lie lower. At +2, which was searched less widely, the pair is H₂, or one H on metal with a hydroxyl near it. A formation energy has the Fermi level at the conduction edge, counts O from ½O₂ and H from ½H₂ at rest, and has Kumagai and Oba's correction for a charge's images. A level (q/q′) is the Fermi level at which those charges tie. Levels are counted from the same method's conduction edge in the perfect cell, with its atoms at rest, so a negative one is in the gap and a positive one in the band. A site that has no such form, as one that traps nothing, has no value. From each method's conduction edge, 29 levels lay on average 0.57 eV higher in r²SCAN than in the RPA with G₀W₀'s edge, and 0.40 higher in HSE06 (19 and 14% of G₀W₀'s gap). DD-PBE0's and HISS's differed from the RPA's by 2 and 5% of it (root mean squares), though their gaps are 17% wider. In a larger sample r²SCAN's offset from the RPA was about 60% greater in Ga₂O₃ than in In-rich films, and HSE06's 35% (from seven and eight levels), so both probably understate a fall in levels with Ga. Shallow forms may ionise in a larger cell, and are commonest in films with little Ga. We found no measured thermodynamic level or formation energy of this defect in an amorphous film, so those and their trends with composition are unchecked. HSE06's gap of amorphous InGaZnO₄ is 21% under measured ones, and DD-PBE0's and HISS's are 8 to 9% over."], "members": [{"member": "cell 1, site 111 (InGa2)", "r²SCAN": 0.56, "HSE06": 0.39, "DD-PBE0": -0.08, "HISS": 0.02, "HSE06, relaxed": 0.36}, {"member": "cell 2, site 166 (In3Ga)", "r²SCAN": 0.73, "HSE06": 0.59, "DD-PBE0": 0.13, "HISS": 0.24, "HSE06, relaxed": 0.56}, {"member": "cell 3, site 116 (GaZn2)", "r²SCAN": 0.37, "HSE06": 0.23, "DD-PBE0": -0.19, "HISS": 0.0, "HSE06, relaxed": 0.22}, {"member": "cell 4, site 130 (In2GaZn)", "r²SCAN": 0.62, "HSE06": 0.44, "DD-PBE0": -0.02, "HISS": 0.12, "HSE06, relaxed": 0.38}, {"member": "cell 5, site 152 (In2Zn2)", "r²SCAN": 0.51, "HSE06": 0.26, "DD-PBE0": -0.21, "HISS": -0.15, "HSE06, relaxed": 0.23}, {"member": "cell 6, site 156 (In4)", "note": "Its defect led to a lower form of the cell.", "r²SCAN": 0.56, "HSE06": 0.35, "DD-PBE0": -0.07, "HISS": 0.13, "HSE06, relaxed": 0.32}, {"member": "cell 7, site 136 (InGaZn)", "r²SCAN": 0.14, "HSE06": 0.0, "DD-PBE0": -0.4, "HISS": -0.16, "HSE06, relaxed": -0.04}, {"member": "cell 8, site 85 (In2Zn)", "r²SCAN": 0.42, "HSE06": 0.22, "DD-PBE0": -0.25, "HISS": -0.18, "HSE06, relaxed": 0.18}], "agreement": {"margin": 0.05, "all methods": {"on_each_member's_sign": {"agree": 1, "disagree": 6, "too_close_to_tell": 1}, "on_each_pair's_order": {"agree": 17, "disagree": 1, "too_close_to_tell": 10}}, "HSE06 against r²SCAN": {"on_each_member's_sign": {"agree": 7, "disagree": 0, "too_close_to_tell": 1}, "on_each_pair's_order": {"agree": 21, "disagree": 0, "too_close_to_tell": 7}, "mean_difference": -0.179, "mean_absolute_difference_as_percent_of_the_mean_size": 36.6, "mean_absolute_difference_in_changes_between_members_as_percent_of_their_mean_size": 22.4}, "DD-PBE0 against r²SCAN": {"on_each_member's_sign": {"agree": 1, "disagree": 6, "too_close_to_tell": 1}, "on_each_pair's_order": {"agree": 21, "disagree": 0, "too_close_to_tell": 7}, "mean_difference": -0.625, "mean_absolute_difference_as_percent_of_the_mean_size": 127.9, "mean_absolute_difference_in_changes_between_members_as_percent_of_their_mean_size": 33.2}, "HISS against r²SCAN": {"on_each_member's_sign": {"agree": 3, "disagree": 3, "too_close_to_tell": 2}, "on_each_pair's_order": {"agree": 18, "disagree": 1, "too_close_to_tell": 9}, "mean_difference": -0.486, "mean_absolute_difference_as_percent_of_the_mean_size": 99.5, "mean_absolute_difference_in_changes_between_members_as_percent_of_their_mean_size": 68.5}, "HSE06, relaxed against r²SCAN": {"on_each_member's_sign": {"agree": 7, "disagree": 0, "too_close_to_tell": 1}, "on_each_pair's_order": {"agree": 21, "disagree": 0, "too_close_to_tell": 7}, "mean_difference": -0.213, "mean_absolute_difference_as_percent_of_the_mean_size": 43.5, "mean_absolute_difference_in_changes_between_members_as_percent_of_their_mean_size": 25.3}}}, {"quantity": "the formation energy at charge +2, in eV", "methods_and_checks": ["Plane-wave PAW DFT, in periodic amorphous cells of about 72 metal atoms that a learned potential quenched and r²SCAN relaxed. r²SCAN found the structures, and the hybrids are single points there. DD-PBE0 has 1/ε∞ of exact exchange, and HISS is a double range-separated hybrid. \"HSE06, relaxed\" is no single point, but has each structure converged again in HSE06. At each charge DFT relaxed starting structures about the site, and for a full shell that stayed there a learned potential proposed more. The lowest form at the site was taken, which needn't be the lowest in the cell. Where hops were searched, it then settled, step by step, into any lower minimum that it reaches with its electrons kept, either over less than 0.2 eV or, if that minimum is no hop away, by a way no higher than its lowest hop. Values are for the settled form unless they say otherwise. At charge 0 only forms with both H on metals were searched, and others may lie lower. At +2, which was searched less widely, the pair is H₂, or one H on metal with a hydroxyl near it. A formation energy has the Fermi level at the conduction edge, counts O from ½O₂ and H from ½H₂ at rest, and has Kumagai and Oba's correction for a charge's images. A level (q/q′) is the Fermi level at which those charges tie. Levels are counted from the same method's conduction edge in the perfect cell, with its atoms at rest, so a negative one is in the gap and a positive one in the band. A site that has no such form, as one that traps nothing, has no value. From each method's conduction edge, 29 levels lay on average 0.57 eV higher in r²SCAN than in the RPA with G₀W₀'s edge, and 0.40 higher in HSE06 (19 and 14% of G₀W₀'s gap). DD-PBE0's and HISS's differed from the RPA's by 2 and 5% of it (root mean squares), though their gaps are 17% wider. In a larger sample r²SCAN's offset from the RPA was about 60% greater in Ga₂O₃ than in In-rich films, and HSE06's 35% (from seven and eight levels), so both probably understate a fall in levels with Ga. Shallow forms may ionise in a larger cell, and are commonest in films with little Ga. We found no measured thermodynamic level or formation energy of this defect in an amorphous film, so those and their trends with composition are unchecked. HSE06's gap of amorphous InGaZnO₄ is 21% under measured ones, and DD-PBE0's and HISS's are 8 to 9% over."], "members": [{"member": "cell 1, site 111 (InGa2)", "r²SCAN": 2.2, "HSE06": 2.46, "DD-PBE0": 3.4, "HISS": 3.35, "HSE06, relaxed": 2.53}, {"member": "cell 2, site 166 (In3Ga)", "r²SCAN": 2.4, "HSE06": 2.6, "DD-PBE0": 3.55, "HISS": 3.54, "HSE06, relaxed": 2.66}, {"member": "cell 3, site 116 (GaZn2)", "r²SCAN": 2.11, "HSE06": 2.43, "DD-PBE0": 3.36, "HISS": 3.35, "HSE06, relaxed": 2.47}, {"member": "cell 4, site 130 (In2GaZn)", "r²SCAN": 2.91, "HSE06": 3.24, "DD-PBE0": 4.21, "HISS": 4.19, "HSE06, relaxed": 3.33}, {"member": "cell 5, site 152 (In2Zn2)", "r²SCAN": 2.38, "HSE06": 2.64, "DD-PBE0": 3.58, "HISS": 3.54, "HSE06, relaxed": 2.71}, {"member": "cell 6, site 156 (In4)", "note": "Its defect led to a lower form of the cell.", "r²SCAN": 1.97, "HSE06": 2.09, "DD-PBE0": 3.0, "HISS": 2.83, "HSE06, relaxed": 2.16}, {"member": "cell 7, site 136 (InGaZn)", "r²SCAN": 2.69, "HSE06": 2.96, "DD-PBE0": 3.89, "HISS": 3.87, "HSE06, relaxed": 3.04}, {"member": "cell 8, site 85 (In2Zn)", "r²SCAN": 2.96, "HSE06": 3.24, "DD-PBE0": 4.2, "HISS": 4.25, "HSE06, relaxed": 3.31}], "agreement": {"margin": 0.05, "all methods": {"on_each_member's_sign": {"agree": 8, "disagree": 0}, "on_each_pair's_order": {"agree": 25, "disagree": 0, "too_close_to_tell": 3}}, "HSE06 against r²SCAN": {"on_each_member's_sign": {"agree": 8, "disagree": 0}, "on_each_pair's_order": {"agree": 25, "disagree": 0, "too_close_to_tell": 3}, "mean_difference": 0.255, "mean_absolute_difference_as_percent_of_the_mean_size": 10.4, "mean_absolute_difference_in_changes_between_members_as_percent_of_their_mean_size": 17.2}, "DD-PBE0 against r²SCAN": {"on_each_member's_sign": {"agree": 8, "disagree": 0}, "on_each_pair's_order": {"agree": 25, "disagree": 0, "too_close_to_tell": 3}, "mean_difference": 1.2, "mean_absolute_difference_as_percent_of_the_mean_size": 48.8, "mean_absolute_difference_in_changes_between_members_as_percent_of_their_mean_size": 20.2}, "HISS against r²SCAN": {"on_each_member's_sign": {"agree": 8, "disagree": 0}, "on_each_pair's_order": {"agree": 25, "disagree": 0, "too_close_to_tell": 3}, "mean_difference": 1.16, "mean_absolute_difference_as_percent_of_the_mean_size": 47.4, "mean_absolute_difference_in_changes_between_members_as_percent_of_their_mean_size": 32.2}, "HSE06, relaxed against r²SCAN": {"on_each_member's_sign": {"agree": 8, "disagree": 0}, "on_each_pair's_order": {"agree": 26, "disagree": 0, "too_close_to_tell": 2}, "mean_difference": 0.324, "mean_absolute_difference_as_percent_of_the_mean_size": 13.2, "mean_absolute_difference_in_changes_between_members_as_percent_of_their_mean_size": 17.6}}}, {"quantity": "the formation energy at charge 0, in eV", "methods_and_checks": ["Plane-wave PAW DFT, in periodic amorphous cells of about 72 metal atoms that a learned potential quenched and r²SCAN relaxed. r²SCAN found the structures, and the hybrids are single points there. DD-PBE0 has 1/ε∞ of exact exchange, and HISS is a double range-separated hybrid. \"HSE06, relaxed\" is no single point, but has each structure converged again in HSE06. At each charge DFT relaxed starting structures about the site, and for a full shell that stayed there a learned potential proposed more. The lowest form at the site was taken, which needn't be the lowest in the cell. Where hops were searched, it then settled, step by step, into any lower minimum that it reaches with its electrons kept, either over less than 0.2 eV or, if that minimum is no hop away, by a way no higher than its lowest hop. Values are for the settled form unless they say otherwise. At charge 0 only forms with both H on metals were searched, and others may lie lower. At +2, which was searched less widely, the pair is H₂, or one H on metal with a hydroxyl near it. A formation energy has the Fermi level at the conduction edge, counts O from ½O₂ and H from ½H₂ at rest, and has Kumagai and Oba's correction for a charge's images. A level (q/q′) is the Fermi level at which those charges tie. Levels are counted from the same method's conduction edge in the perfect cell, with its atoms at rest, so a negative one is in the gap and a positive one in the band. A site that has no such form, as one that traps nothing, has no value. From each method's conduction edge, 29 levels lay on average 0.57 eV higher in r²SCAN than in the RPA with G₀W₀'s edge, and 0.40 higher in HSE06 (19 and 14% of G₀W₀'s gap). DD-PBE0's and HISS's differed from the RPA's by 2 and 5% of it (root mean squares), though their gaps are 17% wider. In a larger sample r²SCAN's offset from the RPA was about 60% greater in Ga₂O₃ than in In-rich films, and HSE06's 35% (from seven and eight levels), so both probably understate a fall in levels with Ga. Shallow forms may ionise in a larger cell, and are commonest in films with little Ga. We found no measured thermodynamic level or formation energy of this defect in an amorphous film, so those and their trends with composition are unchecked. HSE06's gap of amorphous InGaZnO₄ is 21% under measured ones, and DD-PBE0's and HISS's are 8 to 9% over."], "members": [{"member": "cell 1, site 111 (InGa2)", "r²SCAN": 3.31, "HSE06": 3.23, "DD-PBE0": 3.24, "HISS": 3.38, "HSE06, relaxed": 3.25}, {"member": "cell 2, site 166 (In3Ga)", "r²SCAN": 3.87, "HSE06": 3.79, "DD-PBE0": 3.81, "HISS": 4.01, "HSE06, relaxed": 3.78}, {"member": "cell 3, site 116 (GaZn2)", "r²SCAN": 2.84, "HSE06": 2.89, "DD-PBE0": 2.97, "HISS": 3.34, "HSE06, relaxed": 2.91}, {"member": "cell 4, site 130 (In2GaZn)", "r²SCAN": 4.16, "HSE06": 4.12, "DD-PBE0": 4.17, "HISS": 4.44, "HSE06, relaxed": 4.1}, {"member": "cell 5, site 152 (In2Zn2)", "r²SCAN": 3.41, "HSE06": 3.17, "DD-PBE0": 3.16, "HISS": 3.23, "HSE06, relaxed": 3.17}, {"member": "cell 6, site 156 (In4)", "note": "Its defect led to a lower form of the cell.", "r²SCAN": 3.18, "HSE06": 2.96, "DD-PBE0": 2.97, "HISS": 3.1}, {"member": "cell 7, site 136 (InGaZn)", "r²SCAN": 3.13, "HSE06": 3.11, "DD-PBE0": 3.19, "HISS": 3.49, "HSE06, relaxed": 3.1}, {"member": "cell 8, site 85 (In2Zn)", "r²SCAN": 3.8, "HSE06": 3.68, "DD-PBE0": 3.69, "HISS": 3.89, "HSE06, relaxed": 3.66}], "agreement": {"margin": 0.05, "all methods": {"on_each_member's_sign": {"agree": 8, "disagree": 0}, "on_each_pair's_order": {"agree": 21, "disagree": 5, "too_close_to_tell": 2}}, "HSE06 against r²SCAN": {"on_each_member's_sign": {"agree": 8, "disagree": 0}, "on_each_pair's_order": {"agree": 26, "disagree": 1, "too_close_to_tell": 1}, "mean_difference": -0.0938, "mean_absolute_difference_as_percent_of_the_mean_size": 3.1, "mean_absolute_difference_in_changes_between_members_as_percent_of_their_mean_size": 21.9}, "DD-PBE0 against r²SCAN": {"on_each_member's_sign": {"agree": 8, "disagree": 0}, "on_each_pair's_order": {"agree": 23, "disagree": 1, "too_close_to_tell": 4}, "mean_difference": -0.0625, "mean_absolute_difference_as_percent_of_the_mean_size": 3.2, "mean_absolute_difference_in_changes_between_members_as_percent_of_their_mean_size": 29.4}, "HISS against r²SCAN": {"on_each_member's_sign": {"agree": 8, "disagree": 0}, "on_each_pair's_order": {"agree": 21, "disagree": 5, "too_close_to_tell": 2}, "mean_difference": 0.148, "mean_absolute_difference_as_percent_of_the_mean_size": 6.1, "mean_absolute_difference_in_changes_between_members_as_percent_of_their_mean_size": 51.3}, "HSE06, relaxed against r²SCAN": {"on_each_member's_sign": {"agree": 7, "disagree": 0}, "on_each_pair's_order": {"agree": 20, "disagree": 1}, "mean_difference": -0.0786, "mean_absolute_difference_as_percent_of_the_mean_size": 2.8, "mean_absolute_difference_in_changes_between_members_as_percent_of_their_mean_size": 19.9}}}, {"quantity": "the energy of filling the same site's vacancy from H₂, from charge 0 to 0, for each H and with electrons at the conduction edge, in eV", "methods_and_checks": ["Plane-wave PAW DFT, in periodic amorphous cells of about 72 metal atoms that a learned potential quenched and r²SCAN relaxed. r²SCAN found the structures, and the hybrids are single points there. DD-PBE0 has 1/ε∞ of exact exchange, and HISS is a double range-separated hybrid. \"HSE06, relaxed\" is no single point, but has each structure converged again in HSE06. At each charge DFT relaxed starting structures about the site, and for a full shell that stayed there a learned potential proposed more. The lowest form at the site was taken, which needn't be the lowest in the cell. Where hops were searched, it then settled, step by step, into any lower minimum that it reaches with its electrons kept, either over less than 0.2 eV or, if that minimum is no hop away, by a way no higher than its lowest hop. Values are for the settled form unless they say otherwise. At charge 0 only forms with both H on metals were searched, and others may lie lower. At +2, which was searched less widely, the pair is H₂, or one H on metal with a hydroxyl near it. A formation energy has the Fermi level at the conduction edge, counts O from ½O₂ and H from ½H₂ at rest, and has Kumagai and Oba's correction for a charge's images. A level (q/q′) is the Fermi level at which those charges tie. Levels are counted from the same method's conduction edge in the perfect cell, with its atoms at rest, so a negative one is in the gap and a positive one in the band. A site that has no such form, as one that traps nothing, has no value. From each method's conduction edge, 29 levels lay on average 0.57 eV higher in r²SCAN than in the RPA with G₀W₀'s edge, and 0.40 higher in HSE06 (19 and 14% of G₀W₀'s gap). DD-PBE0's and HISS's differed from the RPA's by 2 and 5% of it (root mean squares), though their gaps are 17% wider. In a larger sample r²SCAN's offset from the RPA was about 60% greater in Ga₂O₃ than in In-rich films, and HSE06's 35% (from seven and eight levels), so both probably understate a fall in levels with Ga. Shallow forms may ionise in a larger cell, and are commonest in films with little Ga. We found no measured thermodynamic level or formation energy of this defect in an amorphous film, so those and their trends with composition are unchecked. HSE06's gap of amorphous InGaZnO₄ is 21% under measured ones, and DD-PBE0's and HISS's are 8 to 9% over."], "members": [{"member": "cell 1, site 111 (InGa2)", "r²SCAN": 0.4, "HSE06": 0.49, "DD-PBE0": 0.48, "HISS": 0.49, "HSE06, relaxed": 0.51}, {"member": "cell 2, site 166 (In3Ga)", "r²SCAN": 0.57, "HSE06": 0.58, "DD-PBE0": 0.54, "HISS": 0.46, "HSE06, relaxed": 0.58}, {"member": "cell 3, site 116 (GaZn2)", "note": "The bare vacancy is shallow in r²SCAN.", "r²SCAN": -0.29, "HSE06": -0.26, "DD-PBE0": -0.26, "HISS": -0.27, "HSE06, relaxed": -0.25}, {"member": "cell 4, site 130 (In2GaZn)", "r²SCAN": 0.21, "HSE06": 0.27, "DD-PBE0": 0.25, "HISS": 0.19, "HSE06, relaxed": 0.26}, {"member": "cell 5, site 152 (In2Zn2)", "r²SCAN": 0.0, "HSE06": -0.01, "DD-PBE0": -0.07, "HISS": -0.2, "HSE06, relaxed": -0.01}, {"member": "cell 7, site 136 (InGaZn)", "note": "The bare vacancy is shallow in r²SCAN.", "r²SCAN": -0.25, "HSE06": -0.26, "DD-PBE0": -0.31, "HISS": -0.43, "HSE06, relaxed": -0.26}, {"member": "cell 8, site 85 (In2Zn)", "r²SCAN": 0.17, "HSE06": 0.23, "DD-PBE0": 0.2, "HISS": 0.12, "HSE06, relaxed": 0.23}], "agreement": {"margin": 0.05, "all methods": {"on_each_member's_sign": {"agree": 6, "disagree": 0, "too_close_to_tell": 1}, "on_each_pair's_order": {"agree": 18, "disagree": 0, "too_close_to_tell": 3}}, "HSE06 against r²SCAN": {"on_each_member's_sign": {"agree": 6, "disagree": 0, "too_close_to_tell": 1}, "on_each_pair's_order": {"agree": 19, "disagree": 0, "too_close_to_tell": 2}, "mean_difference": 0.0329, "mean_absolute_difference_as_percent_of_the_mean_size": 14.3, "mean_absolute_difference_in_changes_between_members_as_percent_of_their_mean_size": 12.0}, "DD-PBE0 against r²SCAN": {"on_each_member's_sign": {"agree": 6, "disagree": 0, "too_close_to_tell": 1}, "on_each_pair's_order": {"agree": 19, "disagree": 0, "too_close_to_tell": 2}, "mean_difference": 0.00286, "mean_absolute_difference_as_percent_of_the_mean_size": 18.0, "mean_absolute_difference_in_changes_between_members_as_percent_of_their_mean_size": 17.4}, "HISS against r²SCAN": {"on_each_member's_sign": {"agree": 6, "disagree": 0, "too_close_to_tell": 1}, "on_each_pair's_order": {"agree": 18, "disagree": 0, "too_close_to_tell": 3}, "mean_difference": -0.0643, "mean_absolute_difference_as_percent_of_the_mean_size": 35.4, "mean_absolute_difference_in_changes_between_members_as_percent_of_their_mean_size": 33.3}, "HSE06, relaxed against r²SCAN": {"on_each_member's_sign": {"agree": 6, "disagree": 0, "too_close_to_tell": 1}, "on_each_pair's_order": {"agree": 19, "disagree": 0, "too_close_to_tell": 2}, "mean_difference": 0.0357, "mean_absolute_difference_as_percent_of_the_mean_size": 15.3, "mean_absolute_difference_in_changes_between_members_as_percent_of_their_mean_size": 13.2}}}, {"quantity": "the energy of filling the same site's vacancy from H₂, from charge +2 to 0, for each H and with electrons at the conduction edge, in eV", "methods_and_checks": ["Plane-wave PAW DFT, in periodic amorphous cells of about 72 metal atoms that a learned potential quenched and r²SCAN relaxed. r²SCAN found the structures, and the hybrids are single points there. DD-PBE0 has 1/ε∞ of exact exchange, and HISS is a double range-separated hybrid. \"HSE06, relaxed\" is no single point, but has each structure converged again in HSE06. At each charge DFT relaxed starting structures about the site, and for a full shell that stayed there a learned potential proposed more. The lowest form at the site was taken, which needn't be the lowest in the cell. Where hops were searched, it then settled, step by step, into any lower minimum that it reaches with its electrons kept, either over less than 0.2 eV or, if that minimum is no hop away, by a way no higher than its lowest hop. Values are for the settled form unless they say otherwise. At charge 0 only forms with both H on metals were searched, and others may lie lower. At +2, which was searched less widely, the pair is H₂, or one H on metal with a hydroxyl near it. A formation energy has the Fermi level at the conduction edge, counts O from ½O₂ and H from ½H₂ at rest, and has Kumagai and Oba's correction for a charge's images. A level (q/q′) is the Fermi level at which those charges tie. Levels are counted from the same method's conduction edge in the perfect cell, with its atoms at rest, so a negative one is in the gap and a positive one in the band. A site that has no such form, as one that traps nothing, has no value. From each method's conduction edge, 29 levels lay on average 0.57 eV higher in r²SCAN than in the RPA with G₀W₀'s edge, and 0.40 higher in HSE06 (19 and 14% of G₀W₀'s gap). DD-PBE0's and HISS's differed from the RPA's by 2 and 5% of it (root mean squares), though their gaps are 17% wider. In a larger sample r²SCAN's offset from the RPA was about 60% greater in Ga₂O₃ than in In-rich films, and HSE06's 35% (from seven and eight levels), so both probably understate a fall in levels with Ga. Shallow forms may ionise in a larger cell, and are commonest in films with little Ga. We found no measured thermodynamic level or formation energy of this defect in an amorphous film, so those and their trends with composition are unchecked. HSE06's gap of amorphous InGaZnO₄ is 21% under measured ones, and DD-PBE0's and HISS's are 8 to 9% over."], "members": [{"member": "cell 1, site 111 (InGa2)", "r²SCAN": 0.75, "HSE06": 0.64, "DD-PBE0": 0.2, "HISS": 0.38, "HSE06, relaxed": 0.62}, {"member": "cell 2, site 166 (In3Ga)", "r²SCAN": 0.77, "HSE06": 0.52, "DD-PBE0": 0.0, "HISS": -0.03, "HSE06, relaxed": 0.49}, {"member": "cell 3, site 116 (GaZn2)", "r²SCAN": 0.12, "HSE06": -0.03, "DD-PBE0": -0.48, "HISS": -0.38, "HSE06, relaxed": -0.04}, {"member": "cell 4, site 130 (In2GaZn)", "r²SCAN": 0.37, "HSE06": 0.18, "DD-PBE0": -0.28, "HISS": -0.14, "HSE06, relaxed": 0.13}, {"member": "cell 5, site 152 (In2Zn2)", "r²SCAN": 0.14, "HSE06": -0.16, "DD-PBE0": -0.67, "HISS": -0.71, "HSE06, relaxed": -0.19}, {"member": "cell 7, site 136 (InGaZn)", "r²SCAN": -0.13, "HSE06": -0.33, "DD-PBE0": -0.81, "HISS": -0.74, "HSE06, relaxed": -0.37}, {"member": "cell 8, site 85 (In2Zn)", "r²SCAN": -0.05, "HSE06": -0.25, "DD-PBE0": -0.74, "HISS": -0.7, "HSE06, relaxed": -0.28}], "agreement": {"margin": 0.05, "all methods": {"on_each_member's_sign": {"agree": 2, "disagree": 3, "too_close_to_tell": 2}, "on_each_pair's_order": {"agree": 16, "disagree": 0, "too_close_to_tell": 5}}, "HSE06 against r²SCAN": {"on_each_member's_sign": {"agree": 4, "disagree": 1, "too_close_to_tell": 2}, "on_each_pair's_order": {"agree": 19, "disagree": 0, "too_close_to_tell": 2}, "mean_difference": -0.2, "mean_absolute_difference_as_percent_of_the_mean_size": 60.1, "mean_absolute_difference_in_changes_between_members_as_percent_of_their_mean_size": 17.1}, "DD-PBE0 against r²SCAN": {"on_each_member's_sign": {"agree": 2, "disagree": 3, "too_close_to_tell": 2}, "on_each_pair's_order": {"agree": 19, "disagree": 0, "too_close_to_tell": 2}, "mean_difference": -0.679, "mean_absolute_difference_as_percent_of_the_mean_size": 203.9, "mean_absolute_difference_in_changes_between_members_as_percent_of_their_mean_size": 25.5}, "HISS against r²SCAN": {"on_each_member's_sign": {"agree": 2, "disagree": 3, "too_close_to_tell": 2}, "on_each_pair's_order": {"agree": 16, "disagree": 0, "too_close_to_tell": 5}, "mean_difference": -0.613, "mean_absolute_difference_as_percent_of_the_mean_size": 184.1, "mean_absolute_difference_in_changes_between_members_as_percent_of_their_mean_size": 47.9}, "HSE06, relaxed against r²SCAN": {"on_each_member's_sign": {"agree": 4, "disagree": 1, "too_close_to_tell": 2}, "on_each_pair's_order": {"agree": 19, "disagree": 0, "too_close_to_tell": 2}, "mean_difference": -0.23, "mean_absolute_difference_as_percent_of_the_mean_size": 69.1, "mean_absolute_difference_in_changes_between_members_as_percent_of_their_mean_size": 18.7}}}, {"quantity": "the barrier of the lowest hop found at charge 0 (H moves among the metals), in eV", "methods_and_checks": ["Plane-wave PAW DFT, in periodic amorphous cells of about 72 metal atoms that a learned potential quenched and r²SCAN relaxed. r²SCAN found the structures, and the hybrids are single points there. DD-PBE0 has 1/ε∞ of exact exchange, and HISS is a double range-separated hybrid. \"HSE06, relaxed\" is no single point, but has each structure converged again in HSE06. At each charge DFT relaxed starting structures about the site, and for a full shell that stayed there a learned potential proposed more. The lowest form at the site was taken, which needn't be the lowest in the cell. Where hops were searched, it then settled, step by step, into any lower minimum that it reaches with its electrons kept, either over less than 0.2 eV or, if that minimum is no hop away, by a way no higher than its lowest hop. Values are for the settled form unless they say otherwise. At charge 0 only forms with both H on metals were searched, and others may lie lower. At +2, which was searched less widely, the pair is H₂, or one H on metal with a hydroxyl near it. A hop moves an O or H by over 1.5 Å to another site, or changes what an H is bonded to. It keeps any trapped electrons at every minimum and saddle on its way, and in r²SCAN has a barrier back of at least 0.15 eV. Its barrier is r²SCAN's highest saddle over the start, with no zero-point energy or correction for images. Where it has several, those within 0.1 eV of that one were tested too, and some lower ones, as where its prefactor is large. Its rate adds the waiting time over any of them that lengthens the wait by a quarter or more in some method. An untested one may still be the slowest. A rate is along that one way, and counts no time in any minimum but the start. A hop's end may fall further. A single hop may be undone, so these aren't the activation energies of diffusion. A hop is a site's lowest of its sort in r²SCAN, even where the defect would sooner ionise. A site has no value where none of that sort was converged, and may have none where its search suggests a lower one, so those that have one needn't be typical. Nor has it one in a method in which the hop is shallow, with a filled level at its start or a counted saddle over the conduction edge or within 0.3 eV of it. Against the RPA at the same structures, 36 barriers of defects with H were on average 12% lower in r²SCAN, and 7 to 8% in HSE06 and DD-PBE0, while HISS's scattered by 12%. For 24 of bare vacancies, the root mean square difference was 5% in HSE06 and DD-PBE0, 10% in r²SCAN and 14% in HISS. Converged again in cells eight times as large, in r²SCAN at the lower cutoff, 61 barriers moved by 0.10 eV (root mean square; 12% of their mean), and most where the defect rearranges the film widely. Nine more had saddles whose filled level lay over r²SCAN's conduction edge or within 0.3 eV of it, and at least four of those ionised. Even with their electrons kept at the defect, the nine fell by 25% on average (17% in HSE06 at those structures), and two by over 75%. We found no measured barrier or rate that is known to be this defect's, so these values are unchecked. Models of films' anneals and transistors' drift that were built on like calculations have missed their tests against measurements."], "members": [{"member": "cell 1, site 111 (InGa2)", "r²SCAN": 0.96, "HSE06": 1.01, "DD-PBE0": 1.04, "HISS": 1.16, "HSE06, relaxed": 1.0}, {"member": "cell 2, site 166 (In3Ga)", "r²SCAN": 1.17, "HSE06": 1.08, "DD-PBE0": 1.08, "HISS": 1.15, "HSE06, relaxed": 1.08}, {"member": "cell 3, site 116 (GaZn2)", "r²SCAN": 0.54, "HSE06": 0.49, "DD-PBE0": 0.42, "HISS": 0.23, "HSE06, relaxed": 0.48}, {"member": "cell 4, site 130 (In2GaZn)", "r²SCAN": 0.53, "HSE06": 0.52, "DD-PBE0": 0.52, "HISS": 0.54, "HSE06, relaxed": 0.53}, {"member": "cell 5, site 152 (In2Zn2)", "r²SCAN": 1.13, "HSE06": 1.25, "DD-PBE0": 1.28, "HISS": 1.39, "HSE06, relaxed": 1.25}, {"member": "cell 6, site 156 (In4)", "note": "Its defect led to a lower form of the cell.", "r²SCAN": 0.63, "HSE06": 0.57, "DD-PBE0": 0.57, "HISS": 0.54}, {"member": "cell 7, site 136 (InGaZn)", "r²SCAN": 1.69, "HSE06": 1.63, "DD-PBE0": 1.6, "HISS": 1.62, "HSE06, relaxed": 1.66}, {"member": "cell 8, site 85 (In2Zn)", "r²SCAN": 0.43, "HSE06": 0.36, "DD-PBE0": 0.35, "HISS": 0.31}], "agreement": {"margin": 0.05, "all methods": {"on_each_member's_sign": {"agree": 8, "disagree": 0}, "on_each_pair's_order": {"agree": 23, "disagree": 1, "too_close_to_tell": 4}}, "HSE06 against r²SCAN": {"on_each_member's_sign": {"agree": 8, "disagree": 0}, "on_each_pair's_order": {"agree": 25, "disagree": 0, "too_close_to_tell": 3}, "mean_difference": -0.0212, "mean_absolute_difference_as_percent_of_the_mean_size": 7.2, "mean_absolute_difference_in_changes_between_members_as_percent_of_their_mean_size": 15.8}, "DD-PBE0 against r²SCAN": {"on_each_member's_sign": {"agree": 8, "disagree": 0}, "on_each_pair's_order": {"agree": 24, "disagree": 0, "too_close_to_tell": 4}, "mean_difference": -0.0275, "mean_absolute_difference_as_percent_of_the_mean_size": 9.6, "mean_absolute_difference_in_changes_between_members_as_percent_of_their_mean_size": 21.2}, "HISS against r²SCAN": {"on_each_member's_sign": {"agree": 8, "disagree": 0}, "on_each_pair's_order": {"agree": 23, "disagree": 1, "too_close_to_tell": 4}, "mean_difference": -0.0175, "mean_absolute_difference_as_percent_of_the_mean_size": 15.3, "mean_absolute_difference_in_changes_between_members_as_percent_of_their_mean_size": 42.1}, "HSE06, relaxed against r²SCAN": {"on_each_member's_sign": {"agree": 6, "disagree": 0}, "on_each_pair's_order": {"agree": 13, "disagree": 0, "too_close_to_tell": 2}, "mean_difference": -0.00333, "mean_absolute_difference_as_percent_of_the_mean_size": 5.6, "mean_absolute_difference_in_changes_between_members_as_percent_of_their_mean_size": 17.6}}}, {"quantity": "the barrier of the lowest hop found at charge 0 (from two H on metals to H₂), in eV", "methods_and_checks": ["Plane-wave PAW DFT, in periodic amorphous cells of about 72 metal atoms that a learned potential quenched and r²SCAN relaxed. r²SCAN found the structures, and the hybrids are single points there. DD-PBE0 has 1/ε∞ of exact exchange, and HISS is a double range-separated hybrid. \"HSE06, relaxed\" is no single point, but has each structure converged again in HSE06. At each charge DFT relaxed starting structures about the site, and for a full shell that stayed there a learned potential proposed more. The lowest form at the site was taken, which needn't be the lowest in the cell. Where hops were searched, it then settled, step by step, into any lower minimum that it reaches with its electrons kept, either over less than 0.2 eV or, if that minimum is no hop away, by a way no higher than its lowest hop. Values are for the settled form unless they say otherwise. At charge 0 only forms with both H on metals were searched, and others may lie lower. At +2, which was searched less widely, the pair is H₂, or one H on metal with a hydroxyl near it. A hop moves an O or H by over 1.5 Å to another site, or changes what an H is bonded to. It keeps any trapped electrons at every minimum and saddle on its way, and in r²SCAN has a barrier back of at least 0.15 eV. Its barrier is r²SCAN's highest saddle over the start, with no zero-point energy or correction for images. Where it has several, those within 0.1 eV of that one were tested too, and some lower ones, as where its prefactor is large. Its rate adds the waiting time over any of them that lengthens the wait by a quarter or more in some method. An untested one may still be the slowest. A rate is along that one way, and counts no time in any minimum but the start. A hop's end may fall further. A single hop may be undone, so these aren't the activation energies of diffusion. A hop is a site's lowest of its sort in r²SCAN, even where the defect would sooner ionise. A site has no value where none of that sort was converged, and may have none where its search suggests a lower one, so those that have one needn't be typical. Nor has it one in a method in which the hop is shallow, with a filled level at its start or a counted saddle over the conduction edge or within 0.3 eV of it. Against the RPA at the same structures, 36 barriers of defects with H were on average 12% lower in r²SCAN, and 7 to 8% in HSE06 and DD-PBE0, while HISS's scattered by 12%. For 24 of bare vacancies, the root mean square difference was 5% in HSE06 and DD-PBE0, 10% in r²SCAN and 14% in HISS. Converged again in cells eight times as large, in r²SCAN at the lower cutoff, 61 barriers moved by 0.10 eV (root mean square; 12% of their mean), and most where the defect rearranges the film widely. Nine more had saddles whose filled level lay over r²SCAN's conduction edge or within 0.3 eV of it, and at least four of those ionised. Even with their electrons kept at the defect, the nine fell by 25% on average (17% in HSE06 at those structures), and two by over 75%. We found no measured barrier or rate that is known to be this defect's, so these values are unchecked. Models of films' anneals and transistors' drift that were built on like calculations have missed their tests against measurements."], "members": [{"member": "cell 1, site 111 (InGa2)", "r²SCAN": 1.82, "HSE06": 1.93, "DD-PBE0": 2.03, "HISS": 2.28, "HSE06, relaxed": 1.92}, {"member": "cell 3, site 116 (GaZn2)", "r²SCAN": 1.56, "HSE06": 1.67, "DD-PBE0": 1.75, "HISS": 1.93, "HSE06, relaxed": 1.66}, {"member": "cell 4, site 130 (In2GaZn)", "r²SCAN": 1.16, "HSE06": 1.24, "DD-PBE0": 1.3, "HISS": 1.45, "HSE06, relaxed": 1.21}, {"member": "cell 5, site 152 (In2Zn2)", "r²SCAN": 1.22, "HSE06": 1.33, "DD-PBE0": 1.4, "HISS": 1.56, "HSE06, relaxed": 1.33}, {"member": "cell 6, site 156 (In4)", "note": "Its defect led to a lower form of the cell.", "HSE06": 1.26, "DD-PBE0": 1.33, "HISS": 1.5}, {"member": "cell 7, site 136 (InGaZn)", "r²SCAN": 0.96, "HSE06": 1.04, "DD-PBE0": 1.09, "HISS": 1.16, "HSE06, relaxed": 1.06}, {"member": "cell 8, site 85 (In2Zn)", "r²SCAN": 1.23, "HSE06": 1.38, "DD-PBE0": 1.47, "HISS": 1.64, "HSE06, relaxed": 1.4}], "agreement": {"margin": 0.05, "all methods": {"on_each_member's_sign": {"agree": 7, "disagree": 0}, "on_each_pair's_order": {"agree": 19, "disagree": 0, "too_close_to_tell": 2}}, "DD-PBE0 against HSE06": {"on_each_member's_sign": {"agree": 7, "disagree": 0}, "on_each_pair's_order": {"agree": 19, "disagree": 0, "too_close_to_tell": 2}, "mean_difference": 0.0743, "mean_absolute_difference_as_percent_of_the_mean_size": 5.3, "mean_absolute_difference_in_changes_between_members_as_percent_of_their_mean_size": 6.0}, "HISS against HSE06": {"on_each_member's_sign": {"agree": 7, "disagree": 0}, "on_each_pair's_order": {"agree": 19, "disagree": 0, "too_close_to_tell": 2}, "mean_difference": 0.239, "mean_absolute_difference_as_percent_of_the_mean_size": 17.0, "mean_absolute_difference_in_changes_between_members_as_percent_of_their_mean_size": 22.5}, "r²SCAN against HSE06": {"on_each_member's_sign": {"agree": 6, "disagree": 0}, "on_each_pair's_order": {"agree": 14, "disagree": 0, "too_close_to_tell": 1}, "mean_difference": -0.107, "mean_absolute_difference_as_percent_of_the_mean_size": 7.5, "mean_absolute_difference_in_changes_between_members_as_percent_of_their_mean_size": 7.6}, "HSE06, relaxed against HSE06": {"on_each_member's_sign": {"agree": 6, "disagree": 0}, "on_each_pair's_order": {"agree": 14, "disagree": 0, "too_close_to_tell": 1}, "mean_difference": -0.00167, "mean_absolute_difference_as_percent_of_the_mean_size": 1.0, "mean_absolute_difference_in_changes_between_members_as_percent_of_their_mean_size": 6.0}}}, {"quantity": "the barrier of the lowest hop found at charge 0 (from two H on metals to one H on metal and a hydroxyl), in eV", "methods_and_checks": ["Plane-wave PAW DFT, in periodic amorphous cells of about 72 metal atoms that a learned potential quenched and r²SCAN relaxed. r²SCAN found the structures, and the hybrids are single points there. DD-PBE0 has 1/ε∞ of exact exchange, and HISS is a double range-separated hybrid. \"HSE06, relaxed\" is no single point, but has each structure converged again in HSE06. At each charge DFT relaxed starting structures about the site, and for a full shell that stayed there a learned potential proposed more. The lowest form at the site was taken, which needn't be the lowest in the cell. Where hops were searched, it then settled, step by step, into any lower minimum that it reaches with its electrons kept, either over less than 0.2 eV or, if that minimum is no hop away, by a way no higher than its lowest hop. Values are for the settled form unless they say otherwise. At charge 0 only forms with both H on metals were searched, and others may lie lower. At +2, which was searched less widely, the pair is H₂, or one H on metal with a hydroxyl near it. A hop moves an O or H by over 1.5 Å to another site, or changes what an H is bonded to. It keeps any trapped electrons at every minimum and saddle on its way, and in r²SCAN has a barrier back of at least 0.15 eV. Its barrier is r²SCAN's highest saddle over the start, with no zero-point energy or correction for images. Where it has several, those within 0.1 eV of that one were tested too, and some lower ones, as where its prefactor is large. Its rate adds the waiting time over any of them that lengthens the wait by a quarter or more in some method. An untested one may still be the slowest. A rate is along that one way, and counts no time in any minimum but the start. A hop's end may fall further. A single hop may be undone, so these aren't the activation energies of diffusion. A hop is a site's lowest of its sort in r²SCAN, even where the defect would sooner ionise. A site has no value where none of that sort was converged, and may have none where its search suggests a lower one, so those that have one needn't be typical. Nor has it one in a method in which the hop is shallow, with a filled level at its start or a counted saddle over the conduction edge or within 0.3 eV of it. Against the RPA at the same structures, 36 barriers of defects with H were on average 12% lower in r²SCAN, and 7 to 8% in HSE06 and DD-PBE0, while HISS's scattered by 12%. For 24 of bare vacancies, the root mean square difference was 5% in HSE06 and DD-PBE0, 10% in r²SCAN and 14% in HISS. Converged again in cells eight times as large, in r²SCAN at the lower cutoff, 61 barriers moved by 0.10 eV (root mean square; 12% of their mean), and most where the defect rearranges the film widely. Nine more had saddles whose filled level lay over r²SCAN's conduction edge or within 0.3 eV of it, and at least four of those ionised. Even with their electrons kept at the defect, the nine fell by 25% on average (17% in HSE06 at those structures), and two by over 75%. We found no measured barrier or rate that is known to be this defect's, so these values are unchecked. Models of films' anneals and transistors' drift that were built on like calculations have missed their tests against measurements."], "members": [{"member": "cell 1, site 111 (InGa2)", "r²SCAN": 2.41, "HSE06": 2.53, "DD-PBE0": 2.61, "HISS": 2.83, "HSE06, relaxed": 2.53}, {"member": "cell 2, site 166 (In3Ga)", "r²SCAN": 1.47, "HSE06": 1.56, "DD-PBE0": 1.65, "HISS": 1.91, "HSE06, relaxed": 1.56}, {"member": "cell 3, site 116 (GaZn2)", "r²SCAN": 2.03, "HSE06": 2.14, "DD-PBE0": 2.24, "HISS": 2.53, "HSE06, relaxed": 2.14}, {"member": "cell 4, site 130 (In2GaZn)", "r²SCAN": 1.72, "HSE06": 1.83, "DD-PBE0": 1.92, "HISS": 2.19, "HSE06, relaxed": 1.84}, {"member": "cell 5, site 152 (In2Zn2)", "r²SCAN": 0.98, "HSE06": 1.13, "DD-PBE0": 1.22, "HISS": 1.48, "HSE06, relaxed": 1.12}, {"member": "cell 6, site 156 (In4)", "note": "Its defect led to a lower form of the cell.", "r²SCAN": 0.97, "HSE06": 0.92, "DD-PBE0": 0.94, "HISS": 0.98}, {"member": "cell 7, site 136 (InGaZn)", "r²SCAN": 0.61, "HSE06": 0.69, "DD-PBE0": 0.74, "HISS": 0.89, "HSE06, relaxed": 0.71}], "agreement": {"margin": 0.05, "all methods": {"on_each_member's_sign": {"agree": 7, "disagree": 0}, "on_each_pair's_order": {"agree": 20, "disagree": 0, "too_close_to_tell": 1}}, "HSE06 against r²SCAN": {"on_each_member's_sign": {"agree": 7, "disagree": 0}, "on_each_pair's_order": {"agree": 20, "disagree": 0, "too_close_to_tell": 1}, "mean_difference": 0.0871, "mean_absolute_difference_as_percent_of_the_mean_size": 7.0, "mean_absolute_difference_in_changes_between_members_as_percent_of_their_mean_size": 8.5}, "DD-PBE0 against r²SCAN": {"on_each_member's_sign": {"agree": 7, "disagree": 0}, "on_each_pair's_order": {"agree": 20, "disagree": 0, "too_close_to_tell": 1}, "mean_difference": 0.161, "mean_absolute_difference_as_percent_of_the_mean_size": 11.7, "mean_absolute_difference_in_changes_between_members_as_percent_of_their_mean_size": 12.0}, "HISS against r²SCAN": {"on_each_member's_sign": {"agree": 7, "disagree": 0}, "on_each_pair's_order": {"agree": 20, "disagree": 0, "too_close_to_tell": 1}, "mean_difference": 0.374, "mean_absolute_difference_as_percent_of_the_mean_size": 25.7, "mean_absolute_difference_in_changes_between_members_as_percent_of_their_mean_size": 23.7}, "HSE06, relaxed against r²SCAN": {"on_each_member's_sign": {"agree": 6, "disagree": 0}, "on_each_pair's_order": {"agree": 15, "disagree": 0}, "mean_difference": 0.113, "mean_absolute_difference_as_percent_of_the_mean_size": 7.4, "mean_absolute_difference_in_changes_between_members_as_percent_of_their_mean_size": 2.6}}}]}